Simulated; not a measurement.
{"formula": "Cr5B2P", "space_group": "I4/mcm", "property": "relaxed structure and formation energy", "method": {"name": "r²SCAN", "program": "dft", "known_error": "On magnetic metals in our tests, it missed measured formation enthalpies by 0.08 eV per atom and volumes by 2% on average."}, "notes": ["A learned potential took the relaxation's first steps, and DFT finished it. No distortion of lower symmetry was looked for, except any that an order of spins or orbitals brings, so the crystal may be unstable against one.", "The hull is built from a list of measured and predicted phases of these elements, in the same method. Most of those were relaxed by a learned potential and then loosely by DFT, which in a few left the potential's cell as it was.", "In our tests the cohesive energies of 22 transition metals missed by 0.4 eV per atom on average, and a compound carries its elements' errors in proportion.", "The states at the Fermi level are averaged over about 0.1 eV.", "A label such as Cr1 counts that element's sites, in the structure's order.", "Our list of phases has no other structure of this formula, so none was compared.", "r²SCAN puts the magnetic metals Cr, Fe and Co too low in energy beside many of their compounds, so one that has been made can seem unstable, most of all where that element is among its competing phases. In our tests, the formation energies of CoSb, Co₂P, Zr₂Co, HfCo₂, FeGe, FeSi and Cr₃Si lay about 0.1 to 0.2 eV per atom above measured ones, but those of Pt's alloys with Cr or Fe (CrPt₃, FePt, FePt₃ and Fe₃Pt) lay about as far below.", "r²SCAN can give a metal moments that are too large, or that the real one lacks, and can choose the wrong order."], "caution": "Some of these results are doubtful; see the notes after them.", "structure": {"cell": {"a": 5.594, "c": 10.285}, "sites": [["Cr", "4c", 0, 0, 0], ["Cr", "16l", 0.1711, 0.6711, 0.138], ["B", "8h", 0.3836, 0.8836, 0], ["P", "4a", 0, 0, 0.25]], "relaxed_in": "r²SCAN", "before_relaxation": {"source": "a calculated one from the Materials Project", "space_group": "I4/mcm", "cell": {"a": 5.547, "c": 10.311}, "sites": [["Cr", "4c", 0, 0, 0], ["Cr", "16l", 0.1687, 0.6687, 0.1388], ["B", "8h", 0.3818, 0.8818, 0], ["P", "4a", 0, 0, 0.25]]}}, "values": {"formation_energy_eV_per_atom": -0.353, "energy_above_hull_meV_per_atom": 11, "cohesive_energy_eV_per_atom": 4.5, "band_gap_eV": 0.0, "states_at_fermi_level_per_eV_per_atom": 0.65, "unenhanced_sommerfeld_coefficient_mJ_per_K2_per_mol_of_atoms": 1.53, "density_g_per_cm3": 6.45, "volume_Å3_per_atom": 10.06, "magnetic_order": "ferrimagnetic", "kind_of_order_is_decided_in_this_method": false, "net_moment_μB_per_formula_unit": 4.06, "dimensions_of_bonding": 3, "is_polar": false, "nearest_neighbours_Å": {"B–B": 1.84, "Cr–B": 2.17, "Cr–P": 2.37}, "neighbours": {"Cr1": "4 B at 2.24 Å, 8 Cr at 2.51 Å and 2 P at 2.57 Å [CrB₄P₂ octahedron]", "Cr2": "3 B (2 at 2.17 and 1 at 2.20 Å), 2 P at 2.37 Å and 11 Cr at 2.51 to 3.00 Å", "B": "1 B at 1.84 Å and 8 Cr (4 at 2.17, 2 at 2.20 and 2 at 2.24 Å)", "P": "10 Cr (8 at 2.37 and 2 at 2.57 Å)"}, "lowest_mixture_of_other_formulas": [{"formula": "CrB", "space_group": "I4_1/amd", "share_of_atoms": 0.5, "formation_energy_eV_per_atom": -0.424, "structure_is_from": "the Materials Project"}, {"formula": "Cr2P", "space_group": "P-62m", "share_of_atoms": 0.375, "formation_energy_eV_per_atom": -0.406, "structure_is_from": "the Materials Project"}, {"formula": "Cr", "share_of_atoms": 0.125}], "energy_above_that_mixture_meV_per_atom": 11}, "notes_on_the_results": {"notes": ["The formation energy is relative to antiferromagnetic bcc Cr, α-rhombohedral B and black P (measured enthalpies start from red P or else from white P, which lies higher).", "The relaxed crystal is itself among the listed phases, one from the Materials Project, and the Materials Project or the COD lists a sample in its space group.", "The magnetic order is undecided, since the lowest states are too close to rank with confidence."]}, "run_times": {"relaxation_and_ground_state": ["r²SCAN single point, 7 runs (16 atoms): from 9 s (288 k-points, light settings) to 2.0 min (288 k-points, spin-polarised, light settings) on 4 vCPUs (AMD EPYC), summing to 7.3 min.", "r²SCAN single point, 51 runs (spin-polarised): from 20 s to 7.2 min (both of those: 16 atoms, 288 k-points, light settings) on 16 vCPUs, summing to 1.7 h.", "r²SCAN single point, 17 runs (16 atoms, 288 k-points, spin-polarised, light settings): 1.9 to 5.4 min each on 32 vCPUs, summing to 66 min.", "r²SCAN relaxation, 5 runs (spin-polarised): from 70 s (16 atoms, 245 k-points, 6 steps) to 8.3 min (32 atoms, 128 k-points, 6 steps) on 16 vCPUs (AMD EPYC), summing to 21 min.", "r²SCAN single point, with its SCF unconverged (16 atoms, 288 k-points, spin-polarised, light settings): 5.3 min on 4 vCPUs (AMD EPYC).", "r²SCAN single point with band energies (16 atoms, 600 k-points, bands at 153 k-points, spin-polarised): 29 s on 16 vCPUs (AMD EPYC).", "Together these used 69 vCPU-hours."]}}